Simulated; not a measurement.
{"material": "amorphous SiO₂/largely crystalline HfO₂ with an oxide layer of 50% B and 50% Lu", "family": "dipole layers between amorphous silica and largely crystalline hafnia", "design": {"dopant": "B", "codopant": "Lu", "share": 50}, "added_cations_1e14_per_cm2": {"B": 3.63, "Lu": 3.63}, "method": "Learned potentials made this structure. NEP89 quenched the two films, and PET-MAD relaxed them, and then, with every mass set to 25 u, melted the middle of the stack at 5000 K, held it at 3200 K for 4.5 ps, cooled it to 1400 K in 9 ps and then to 100 K, and relaxed it. r²SCAN at 500 eV (PAW, Γ point, dipole correction) then relaxed it for up to 12 steps, towards 0.12 eV/Å. Atoms tagged 0 stayed where the potentials put them, and those tagged 2 moved as one body. The undoped stacks' and crystalline oxides' values were calculated beforehand in the DFT code, with the same PAW files. A threshold shift is the vacuum step of a blank, which is the same stack with a layer of HfO₂, less this stack's.", "check_against_measurements": "This method missed its check: for six elements, differences between mean shifts were 0.32 V off, where 0.25 was allowed and predicting no change gives 0.44. That supports a large change's direction, and not its size. The other quantities are unchecked. No measured shift was compared for B. No measured shift was compared for Lu.", "limits": "There is no silicon channel, gate metal or fixed charge, and the layer was put at the interface by hand. The potentials have no explicit long-range electrostatics. PET-MAD's energies favour large dipoles more than r²SCAN's do, so it probably exaggerates differences between layers. The slab's free faces can set its gap. The melt's height is fixed by an assumed volume for each oxide, which the added thickness mostly repeats.", "note": "This is one small glass. Its step scatters from glass to glass by 0.6 to 1.2 V, depending on the layer, so only the mean of many is a prediction. A state's shares are as the DFT code divides it among the atoms, and another division would give other shares.", "zero_of_the_shifts": "The blank only adds HfO₂ to HfO₂, which should shift nothing, yet its vacuum step lies 0.26 ± 0.05 V from that of the stack with no layer, for an unknown cause. So the zero of these shifts is unsure by about that much, and those from the blank were mostly more negative than the measured ones. This layer's mean shift is negative from the blank and positive from the stack with no layer, so the calculation doesn't show which way it moves a threshold.", "threshold_shift_of_all_cells_V": {"mean": -0.141, "standard_error": 0.079, "cells": 125, "mean_from_the_stack_with_no_layer": 0.133}, "r2SCAN": {"vacuum_step_hafnia_less_silica_eV": -2.885, "slab_gap_eV": 3.339, "highest_filled_state_shares": {"O": 0.9, "Si": 0.03, "Hf": 0.0, "Lu": 0.07, "B": 0.0}, "lowest_empty_state_shares": {"O": 0.4, "Si": 0.0, "Hf": 0.6, "Lu": 0.0, "B": 0.0}, "threshold_shift_V": 1.195, "largest_force_left_eV_per_angstrom": 1.317, "dopants": {"B": {"effective_coordination_number": 2.91, "oxygen_bond_angstrom": 1.367, "share_of_its_oxygens_on_Si": 0.09, "share_of_its_oxygens_on_Hf": 0.64}, "Lu": {"effective_coordination_number": 4.45, "oxygen_bond_angstrom": 2.169, "share_of_its_oxygens_on_Si": 0.43, "share_of_its_oxygens_on_Hf": 0.36}}, "Si_O_Si_bridges": 45, "oxygens_on_one_Si": 6, "O_O_bonds": 0}, "structure_from_the_learned_potentials": {"cell_angstrom": [10.5, 10.5, 29.0], "elements": "O O O O O O O O O Si O O Si Si O Si Si Si O O O O O O O Si O O O O O Si O O O O O O O O O O Si Si Si O Si O O O Si O O O Si Si O O Si Si Si O Si O Si Si O O Si O Si Si O Hf O O O O O O O Hf Hf O O O Hf Hf O Hf O O O Hf Hf O Hf O O O Hf O O O O O O Hf O O O O Hf O O Hf O Hf Hf O O O O Hf O Hf O O O O O Hf O Hf Hf O Hf Hf O Hf O Hf O O O O O Lu Lu B O O B B O O O Lu O Lu O O O B", "tags": "10010001001010111010110111011000110111100011001000000010111011111011000022212112122111212112221111111212121121222111112212211211122222122122212211111111111111111111", "positions_angstrom": [[2.016, 2.184, 10.46], [7.977, 2.748, 6.938], [0.426, 9.484, 7.521], [2.448, 9.24, 12.054], [2.584, 2.646, 5.811], [4.185, 0.449, 6.272], [9.515, 9.741, 5.334], [1.726, 5.422, 10.022], [2.039, 4.202, 7.837], [7.746, 1.691, 8.134], [10.278, 9.603, 12.36], [6.371, 1.012, 7.677], [2.424, 0.941, 9.529], [0.568, 9.525, 5.894], [5.764, 7.599, 12.821], [5.397, 5.366, 9.736], [1.181, 6.197, 11.353], [9.56, 9.828, 8.308], [6.515, 2.544, 12.129], [1.297, 8.131, 5.397], [8.484, 5.846, 10.336], [3.96, 0.485, 9.78], [8.597, 4.931, 5.697], [7.928, 8.504, 11.664], [7.484, 2.171, 9.643], [2.316, 2.319, 12.073], [0.085, 3.268, 6.309], [7.79, 5.322, 12.971], [5.975, 6.793, 10.323], [8.351, 9.051, 7.553], [9.152, 0.88, 8.139], [5.559, 10.349, 6.93], [3.942, 2.173, 12.184], [10.338, 5.583, 12.011], [2.138, 6.81, 7.573], [1.474, 10.173, 9.898], [9.449, 9.471, 9.852], [8.878, 3.425, 11.459], [1.841, 3.611, 12.829], [9.245, 4.48, 8.281], [2.243, 1.184, 7.963], [7.773, 6.522, 7.648], [8.822, 5.049, 11.758], [2.043, 8.793, 10.548], [9.147, 3.828, 6.773], [1.614, 5.299, 5.514], [5.086, 3.317, 12.176], [8.038, 7.598, 5.311], [1.598, 0.23, 5.561], [6.657, 4.666, 8.908], [1.607, 3.85, 6.319], [4.051, 5.562, 8.831], [10.165, 6.702, 6.677], [6.602, 9.758, 5.79], [7.833, 2.206, 11.228], [1.216, 6.734, 6.238], [1.548, 1.083, 12.813], [5.727, 9.339, 10.752], [4.602, 9.5, 9.639], [2.69, 1.112, 6.394], [6.371, 7.996, 11.42], [0.921, 7.662, 10.628], [8.974, 9.71, 11.379], [3.412, 8.388, 9.796], [1.271, 10.017, 12.821], [8.066, 5.465, 8.828], [4.987, 4.34, 10.918], [8.396, 0.722, 11.599], [8.619, 6.443, 6.275], [5.19, 9.317, 8.162], [2.451, 5.576, 8.585], [8.099, 9.102, 5.941], [5.637, 3.952, 21.871], [4.168, 7.452, 23.259], [2.872, 2.205, 23.634], [9.676, 5.651, 19.737], [5.314, 9.202, 23.684], [7.027, 5.696, 19.896], [6.525, 9.836, 16.313], [8.167, 3.953, 21.681], [4.727, 7.114, 18.374], [6.754, 5.702, 22.162], [1.503, 2.205, 22.159], [1.777, 2.142, 19.843], [1.255, 5.934, 15.824], [1.951, 7.464, 17.969], [1.504, 9.204, 22.156], [0.574, 5.749, 17.62], [0.065, 2.202, 23.685], [3.218, 0.517, 19.65], [6.668, 1.866, 16.362], [2.873, 9.206, 23.631], [2.871, 5.708, 23.632], [4.167, 0.452, 23.261], [8.521, 4.063, 19.606], [4.335, 2.193, 19.914], [3.06, 3.878, 19.566], [9.538, 2.325, 19.678], [9.694, 4.031, 17.567], [1.73, 4.054, 18.094], [5.884, 8.972, 18.128], [2.918, 7.454, 21.674], [1.81, 9.219, 20.011], [5.312, 5.701, 23.684], [4.357, 9.349, 19.545], [8.122, 5.705, 23.638], [4.667, 4.182, 18.346], [5.792, 2.343, 18.47], [0.387, 3.954, 21.872], [7.186, 3.831, 18.065], [0.388, 7.454, 21.871], [0.066, 9.204, 23.684], [9.418, 7.453, 23.264], [1.516, 9.425, 14.353], [7.017, 2.199, 20.066], [6.105, 5.673, 17.891], [9.891, 7.416, 18.002], [0.488, 9.147, 18.332], [4.166, 3.951, 23.262], [8.168, 0.453, 21.68], [7.027, 9.136, 19.932], [8.124, 2.205, 23.639], [8.169, 7.452, 21.68], [0.452, 2.384, 18.091], [2.335, 5.737, 20.02], [6.755, 2.204, 22.164], [7.034, 0.514, 18.194], [10.217, 0.356, 14.989], [7.203, 7.455, 17.933], [2.917, 0.454, 21.675], [5.639, 0.454, 21.872], [9.42, 0.452, 23.263], [0.389, 0.453, 21.868], [1.503, 5.705, 22.158], [3.154, 7.588, 19.563], [5.314, 2.202, 23.689], [6.755, 9.203, 22.161], [8.532, 0.459, 19.612], [5.641, 7.452, 21.871], [9.417, 3.953, 23.266], [8.123, 9.206, 23.637], [8.496, 7.396, 19.545], [2.915, 3.954, 21.677], [0.065, 5.704, 23.686], [9.553, 9.168, 19.837], [10.03, 0.465, 18.148], [3.904, 9.277, 16.682], [7.988, 3.585, 15.97], [5.965, 5.984, 14.026], [10.323, 1.709, 15.314], [4.793, 4.268, 13.486], [4.006, 6.465, 15.085], [3.488, 10.41, 17.246], [0.544, 9.831, 15.27], [2.24, 6.382, 12.548], [4.387, 0.858, 17.749], [2.23, 0.086, 17.846], [2.57, 7.783, 15.728], [0.564, 9.024, 16.331], [2.673, 5.059, 14.028], [9.392, 2.577, 14.918], [6.735, 5.371, 16.033], [0.828, 2.06, 16.201], [6.804, 0.554, 16.737]]}, "structure_after_r2SCAN": {"cell_angstrom": [10.5, 10.5, 29.0], "elements": "O O O O O O O O O Si O O Si Si O Si Si Si O O O O O O O Si O O O O O Si O O O O O O O O O O Si Si Si O Si O O O Si O O O Si Si O O Si Si Si O Si O Si Si O O Si O Si Si O Hf O O O O O O O Hf Hf O O O Hf Hf O Hf O O O Hf Hf O Hf O O O Hf O O O O O O Hf O O O O Hf O O Hf O Hf Hf O O O O Hf O Hf O O O O O Hf O Hf Hf O Hf Hf O Hf O Hf O O O O O Lu Lu B O O B B O O O Lu O Lu O O O B", "tags": "10010001001010111010110111011000110111100011001000000010111011111011000022212112122111212112221111111212121121222111112212211211122222122122212211111111111111111111", "positions_angstrom": [[2.102, 2.258, 10.417], [7.977, 2.748, 6.938], [0.426, 9.484, 7.521], [2.492, 9.304, 12.048], [2.584, 2.646, 5.811], [4.185, 0.449, 6.272], [9.515, 9.741, 5.334], [1.777, 5.452, 10.057], [2.039, 4.202, 7.837], [7.746, 1.691, 8.134], [10.308, 9.666, 12.364], [6.371, 1.012, 7.677], [2.454, 0.974, 9.518], [0.568, 9.525, 5.894], [5.824, 7.678, 12.724], [5.406, 5.387, 9.715], [1.236, 6.217, 11.394], [9.56, 9.828, 8.308], [6.621, 2.574, 12.197], [1.297, 8.131, 5.397], [8.436, 5.742, 10.398], [3.986, 0.513, 9.784], [8.597, 4.931, 5.697], [7.996, 8.462, 11.608], [7.464, 2.178, 9.647], [2.396, 2.405, 12.02], [0.085, 3.268, 6.309], [7.964, 5.008, 13.12], [6.001, 6.83, 10.255], [8.351, 9.051, 7.553], [9.152, 0.88, 8.139], [5.559, 10.349, 6.93], [4.02, 2.214, 12.17], [10.375, 5.571, 12.001], [2.138, 6.81, 7.573], [1.502, 10.214, 9.925], [9.505, 9.464, 9.851], [9.001, 3.314, 11.445], [1.948, 3.722, 12.745], [9.245, 4.48, 8.281], [2.243, 1.184, 7.963], [7.773, 6.522, 7.648], [8.914, 4.93, 11.756], [2.075, 8.824, 10.554], [9.147, 3.828, 6.773], [1.614, 5.299, 5.514], [5.168, 3.344, 12.197], [8.038, 7.598, 5.311], [1.598, 0.23, 5.561], [6.657, 4.666, 8.908], [1.607, 3.85, 6.319], [4.051, 5.562, 8.831], [10.165, 6.702, 6.677], [6.602, 9.758, 5.79], [7.874, 2.165, 11.201], [1.216, 6.734, 6.238], [1.566, 1.192, 12.727], [5.801, 9.404, 10.697], [4.621, 9.531, 9.63], [2.69, 1.112, 6.394], [6.429, 8.04, 11.315], [0.964, 7.685, 10.681], [9.015, 9.696, 11.363], [3.446, 8.408, 9.82], [1.308, 10.128, 12.75], [8.066, 5.465, 8.828], [5.08, 4.409, 10.979], [8.374, 0.677, 11.596], [8.619, 6.443, 6.275], [5.19, 9.317, 8.162], [2.451, 5.576, 8.585], [8.099, 9.102, 5.941], [6.35, 4.113, 21.683], [4.88, 7.614, 23.071], [3.584, 2.367, 23.446], [10.314, 5.82, 19.755], [6.026, 9.363, 23.496], [7.708, 5.822, 19.733], [7.048, 9.922, 16.151], [8.879, 4.115, 21.493], [5.416, 7.279, 18.187], [7.466, 5.863, 21.974], [2.215, 2.366, 21.971], [2.48, 2.303, 19.735], [1.664, 6.075, 15.906], [2.633, 7.764, 17.785], [2.217, 9.365, 21.968], [1.334, 5.853, 17.787], [0.778, 2.363, 23.497], [3.899, 0.683, 19.438], [7.011, 1.945, 16.039], [3.585, 9.368, 23.443], [3.583, 5.87, 23.445], [4.88, 0.613, 23.073], [9.206, 4.186, 19.355], [5.047, 2.334, 19.664], [3.786, 4.0, 19.364], [10.234, 2.443, 19.618], [10.549, 4.228, 17.802], [2.595, 4.053, 17.822], [6.579, 9.1, 17.988], [3.63, 7.615, 21.486], [2.508, 9.4, 19.865], [6.024, 5.863, 23.496], [5.021, 9.488, 19.358], [8.834, 5.866, 23.45], [5.39, 4.365, 18.202], [6.503, 2.533, 18.195], [1.1, 4.116, 21.684], [7.899, 3.984, 17.722], [1.101, 7.616, 21.683], [0.778, 9.365, 23.496], [10.13, 7.615, 23.076], [1.592, 9.62, 14.281], [7.701, 2.388, 19.835], [6.798, 5.809, 17.705], [10.65, 7.525, 18.038], [1.112, 9.333, 18.256], [4.878, 4.113, 23.074], [8.88, 0.615, 21.492], [7.679, 9.337, 19.734], [8.836, 2.367, 23.451], [8.881, 7.614, 21.492], [1.138, 2.526, 17.981], [2.884, 5.889, 19.695], [7.467, 2.365, 21.976], [7.739, 0.744, 17.891], [10.405, 0.613, 15.088], [7.917, 7.587, 17.755], [3.629, 0.616, 21.487], [6.352, 0.615, 21.684], [10.132, 0.614, 23.075], [1.101, 0.615, 21.68], [2.215, 5.867, 21.97], [3.835, 7.776, 19.344], [6.026, 2.364, 23.501], [7.468, 9.365, 21.973], [9.177, 0.657, 19.403], [6.354, 7.614, 21.683], [10.13, 4.114, 23.078], [8.835, 9.368, 23.449], [9.178, 7.525, 19.407], [3.627, 4.115, 21.49], [0.777, 5.865, 23.498], [10.182, 9.355, 19.716], [10.675, 0.647, 18.035], [4.267, 9.486, 16.302], [7.853, 3.697, 14.851], [5.931, 6.125, 13.988], [10.668, 1.96, 15.294], [4.971, 4.229, 13.567], [4.14, 6.57, 14.914], [4.034, 10.578, 17.003], [0.715, 10.047, 15.271], [2.224, 6.436, 12.652], [5.02, 0.92, 17.567], [2.801, 0.332, 17.682], [2.817, 8.014, 15.519], [0.816, 9.202, 16.295], [2.728, 5.069, 14.118], [9.762, 2.867, 14.915], [6.971, 5.526, 15.782], [1.281, 2.28, 16.028], [7.308, 0.682, 16.482]]}, "run_times": ["melt and quench of 2 cells with the learned potential PET-MAD, 64 runs (164 atoms): 3,859 to 5,714 s each on 4 vCPUs (AMD EPYC, Intel Xeon).", "r²SCAN relaxation, 127 runs (164 atoms): 118 to 786 s each on 16 vCPUs (AMD EPYC, Intel Xeon).", "HSE06 single point, 4 runs (164 atoms): 453 to 815 s each on 16 vCPUs (AMD EPYC, Intel Xeon)."]}